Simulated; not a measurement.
{"material": "amorphous Ta₀.₅Y₀.₅O₁.₄₅N₀.₃₆ on 4H-SiC", "family": "amorphous insulators on GaN and silicon carbide", "design": {"channel": "4H-SiC", "host": "Ta", "guest": "Y", "share": 0.5, "nitrogen": 0.2}, "what": "one periodic stack of amorphous Ta₀.₅Y₀.₅O₁.₄₅N₀.₃₆ and 4H-SiC(0001), with two interfaces", "formula": "Ta16Y16C120H24N14O55Si120", "method": "Quenched from the melt with the learned potential PET-MAD, and partly relaxed in r²SCAN with the channel's inner planes held. The barriers use this stack's line-up, HSE06 edges for the channel, and dielectric-dependent PBE0 edges for the vibrating glass. The channel is two mirrored halves, whose backs are capped with hydrogen and face each other across a gap.", "check_against_measurements": {"summary": "Barriers for holes were compared with 18 photoemission values from three groups, mostly of simple oxides on GaN. A change of insulator within one group's values was 0.63 eV off, against 1.03 eV for predicting no change, but among the metal oxides alone it was hardly better than predicting no change. Barriers for electrons failed the same check (1.6 eV off, no better than no change), and oxynitrides, the interface's own dipole and the other properties are unchecked.", "properties": {"barrier for holes": {"bar": "missed, with an error in a change of 0.63 eV, where 0.5 was allowed and predicting no change gives 1.03", "least_change_taken_as_resolved": "0.65 eV"}}, "failed": {"barrier for electrons": "an error in a change of 1.63 eV, against a bar of 0.50 and 1.60 for predicting no change"}}, "known_limit": "Against 12 measured cases on GaN and SiC, ten of this method's conduction edges were within about 0.8 eV, as often high as low. MgO's was about 3 eV too low, and that of an oxide of Al and Ti 1.5 eV too high. So a change in the barrier for electrons between insulators was no better than predicting none.", "caveats": ["By our own rule, a cell is partly crystallised if its cations' strongest Bragg peak is over half a perfect crystal's. Glassy ones have 0.15 to 0.4 of it, and some lie between.", "The hybrid's gaps of these glasses can miss those of real films by about 2 eV either way. Silica's is 9.9 eV against a measured 8.9 (Afanas'ev and Stesmans, 2000), and MgO's barriers on GaN are 2.3 eV for holes and 0.1 for electrons, against a measured 1.2 and 2.8 (Supardan and colleagues, 2019)."], "quench_ps": 13.8, "partly_crystallised": false, "strongest_bragg_peak_of_the_cations": 0.304, "barriers_ev": {"electrons": -0.351, "holes": 1.855}, "r2scan_gap_at_one_k_point_ev": 1.912, "largest_force_left_ev_angstrom": 0.034, "structure_from_learned_potential": {"lattice_angstrom": [[9.228, 5.328, 0.0], [-9.228, 5.328, 0.0], [0.0, 0.0, 44.01]], "sites_fractional": [["Si", 0.9939, 0.5001, 0.6248], ["Si", 0.1615, 0.8302, 0.6242], ["Si", 0.002, 0.0047, 0.6228], ["Si", 0.1686, 0.3379, 0.6212], ["Si", 0.3279, 0.669, 0.6228], ["Si", 0.3312, 0.1631, 0.6229], ["Si", 0.4971, 0.5043, 0.6224], ["Si", 0.6607, 0.8315, 0.6227], ["Si", 0.5036, 0.0024, 0.6233], ["Si", 0.662, 0.3359, 0.6223], ["Si", 0.8321, 0.6655, 0.6234], ["Si", 0.839, 0.167, 0.6222], ["C", 0.1596, 0.6644, 0.609], ["C", 0.3327, 0.9972, 0.6092], ["C", 0.1678, 0.1689, 0.6081], ["C", 0.3327, 0.5043, 0.6079], ["C", 0.4977, 0.8345, 0.6083], ["C", 0.4955, 0.3343, 0.6086], ["C", 0.6665, 0.6673, 0.6088], ["C", 0.8313, 0.9979, 0.6085], ["C", 0.6698, 0.17, 0.6093], ["C", 0.8306, 0.5004, 0.6087], ["C", 0.9978, 0.8343, 0.6093], ["C", 0.0002, 0.3369, 0.6087], ["Si", 0.165, 0.666, 0.566], ["Si", 0.333, 0.999, 0.566], ["Si", 0.1671, 0.1669, 0.5654], ["Si", 0.3333, 0.5008, 0.5653], ["Si", 0.4995, 0.8337, 0.5656], ["Si", 0.499, 0.3335, 0.5656], ["Si", 0.667, 0.6668, 0.5657], ["Si", 0.8328, 0.9993, 0.5656], ["Si", 0.6672, 0.1671, 0.5658], ["Si", 0.8333, 0.5003, 0.5657], ["Si", 0.9995, 0.8333, 0.566], ["Si", 1.0, 0.3346, 0.5656], ["C", 0.1667, 0.5, 0.5513], ["C", 0.3333, 0.8333, 0.5513], ["C", 0.1667, 1.0, 0.5513], ["C", 0.3333, 0.3333, 0.5513], ["C", 0.5, 0.6667, 0.5513], ["C", 0.5, 0.1667, 0.5513], ["C", 0.6667, 0.5, 0.5513], ["C", 0.8333, 0.8333, 0.5513], ["C", 0.6667, 1.0, 0.5513], ["C", 0.8333, 0.3333, 0.5513], ["C", 0.0, 0.6667, 0.5513], ["C", 0.0, 0.1667, 0.5513], ["Si", 0.1667, 0.5, 0.5083], ["Si", 0.3333, 0.8333, 0.5083], ["Si", 0.1667, 1.0, 0.5083], ["Si", 0.3333, 0.3333, 0.5083], ["Si", 0.5, 0.6667, 0.5083], ["Si", 0.5, 0.1667, 0.5083], ["Si", 0.6667, 0.5, 0.5083], ["Si", 0.8333, 0.8333, 0.5083], ["Si", 0.6667, 1.0, 0.5083], ["Si", 0.8333, 0.3333, 0.5083], ["Si", 0.0, 0.6667, 0.5083], ["Si", 0.0, 0.1667, 0.5083], ["C", 0.1667, 0.6667, 0.4939], ["C", 0.3333, 0.0, 0.4939], ["C", 0.1667, 0.1667, 0.4939], ["C", 0.3333, 0.5, 0.4939], ["C", 0.5, 0.8333, 0.4939], ["C", 0.5, 0.3333, 0.4939], ["C", 0.6667, 0.6667, 0.4939], ["C", 0.8333, 0.0, 0.4939], ["C", 0.6667, 0.1667, 0.4939], ["C", 0.8333, 0.5, 0.4939], ["C", 0.0, 0.8333, 0.4939], ["C", 0.0, 0.3333, 0.4939], ["Si", 0.1667, 0.6667, 0.451], ["Si", 0.3333, 0.0, 0.451], ["Si", 0.1667, 0.1667, 0.451], ["Si", 0.3333, 0.5, 0.451], ["Si", 0.5, 0.8333, 0.451], ["Si", 0.5, 0.3333, 0.451], ["Si", 0.6667, 0.6667, 0.451], ["Si", 0.8333, 0.0, 0.451], ["Si", 0.6667, 0.1667, 0.451], ["Si", 0.8333, 0.5, 0.451], ["Si", 0.0, 0.8333, 0.451], ["Si", 0.0, 0.3333, 0.451], ["C", 1.0, 0.5, 0.4369], ["C", 0.1667, 0.8333, 0.4369], ["C", 0.0, 0.0, 0.4369], ["C", 0.1667, 0.3333, 0.4369], ["C", 0.3333, 0.6667, 0.4369], ["C", 0.3333, 0.1667, 0.4369], ["C", 0.5, 0.5, 0.4369], ["C", 0.6667, 0.8333, 0.4369], ["C", 0.5, 1.0, 0.4369], ["C", 0.6667, 0.3333, 0.4369], ["C", 0.8333, 0.6667, 0.4369], ["C", 0.8333, 0.1667, 0.4369], ["Si", 1.0, 0.5, 0.3938], ["Si", 0.1667, 0.8333, 0.3938], ["Si", 0.0, 0.0, 0.3938], ["Si", 0.1667, 0.3333, 0.3938], ["Si", 0.3333, 0.6667, 0.3938], ["Si", 0.3333, 0.1667, 0.3938], ["Si", 0.5, 0.5, 0.3938], ["Si", 0.6667, 0.8333, 0.3938], ["Si", 0.5, 1.0, 0.3938], ["Si", 0.6667, 0.3333, 0.3938], ["Si", 0.8333, 0.6667, 0.3938], ["Si", 0.8333, 0.1667, 0.3938], ["C", 0.1667, 0.6667, 0.3795], ["C", 0.3333, 0.0, 0.3795], ["C", 0.1667, 0.1667, 0.3795], ["C", 0.3333, 0.5, 0.3795], ["C", 0.5, 0.8333, 0.3795], ["C", 0.5, 0.3333, 0.3795], ["C", 0.6667, 0.6667, 0.3795], ["C", 0.8333, 0.0, 0.3795], ["C", 0.6667, 0.1667, 0.3795], ["C", 0.8333, 0.5, 0.3795], ["C", 0.0, 0.8333, 0.3795], ["C", 0.0, 0.3333, 0.3795], ["H", 0.1667, 0.6667, 0.3552], ["H", 0.3333, 0.0, 0.3552], ["H", 0.1667, 0.1667, 0.3552], ["H", 0.3333, 0.5, 0.3552], ["H", 0.5, 0.8333, 0.3552], ["H", 0.5, 0.3333, 0.3552], ["H", 0.6667, 0.6667, 0.3552], ["H", 0.8333, 0.0, 0.3552], ["H", 0.6667, 0.1667, 0.3552], ["H", 0.8333, 0.5, 0.3552], ["H", 0.0, 0.8333, 0.3552], ["H", 0.0, 0.3333, 0.3552], ["Si", 0.0015, 0.5002, 0.9992], ["Si", 0.1687, 0.8333, 0.9992], ["Si", 0.0016, 0.9965, 0.0008], ["Si", 0.166, 0.3331, 0.0003], ["Si", 0.3348, 0.6687, 0.0006], ["Si", 0.3414, 0.172, 0.9983], ["Si", 0.5016, 0.5023, 0.0007], ["Si", 0.6695, 0.833, 0.0001], ["Si", 0.5052, 0.0014, 0.9993], ["Si", 0.673, 0.3325, 0.0012], ["Si", 0.8319, 0.6616, 0.9984], ["Si", 0.8327, 0.1648, 0.9988], ["C", 0.1686, 0.6673, 0.0145], ["C", 0.3375, 0.0025, 0.013], ["C", 0.1697, 0.1665, 0.0138], ["C", 0.3333, 0.5, 0.0139], ["C", 0.5034, 0.8348, 0.0144], ["C", 0.5043, 0.3366, 0.014], ["C", 0.6684, 0.667, 0.0142], ["C", 0.8353, 0.9995, 0.0136], ["C", 0.6687, 0.1641, 0.0148], ["C", 0.8361, 0.5006, 0.0148], ["C", 0.9996, 0.8297, 0.0136], ["C", 0.9991, 0.3312, 0.0135], ["Si", 0.1668, 0.6669, 0.057], ["Si", 0.3343, 0.0006, 0.0565], ["Si", 0.1674, 0.1666, 0.0569], ["Si", 0.3331, 0.4998, 0.0572], ["Si", 0.5005, 0.8339, 0.0572], ["Si", 0.5005, 0.3339, 0.057], ["Si", 0.6672, 0.6666, 0.0571], ["Si", 0.8335, 0.0001, 0.057], ["Si", 0.667, 0.1659, 0.0573], ["Si", 0.8341, 0.5006, 0.0571], ["Si", 0.9998, 0.8322, 0.0568], ["Si", 0.9993, 0.3328, 0.0568], ["C", 0.1667, 0.5, 0.0714], ["C", 0.3333, 0.8333, 0.0714], ["C", 0.1667, 1.0, 0.0714], ["C", 0.3333, 0.3333, 0.0714], ["C", 0.5, 0.6667, 0.0714], ["C", 0.5, 0.1667, 0.0714], ["C", 0.6667, 0.5, 0.0714], ["C", 0.8333, 0.8333, 0.0714], ["C", 0.6667, 1.0, 0.0714], ["C", 0.8333, 0.3333, 0.0714], ["C", 0.0, 0.6667, 0.0714], ["C", 0.0, 0.1667, 0.0714], ["Si", 0.1667, 0.5, 0.1144], ["Si", 0.3333, 0.8333, 0.1144], ["Si", 0.1667, 1.0, 0.1144], ["Si", 0.3333, 0.3333, 0.1144], ["Si", 0.5, 0.6667, 0.1144], ["Si", 0.5, 0.1667, 0.1144], ["Si", 0.6667, 0.5, 0.1144], ["Si", 0.8333, 0.8333, 0.1144], ["Si", 0.6667, 1.0, 0.1144], ["Si", 0.8333, 0.3333, 0.1144], ["Si", 0.0, 0.6667, 0.1144], ["Si", 0.0, 0.1667, 0.1144], ["C", 0.1667, 0.6667, 0.1288], ["C", 0.3333, 0.0, 0.1288], ["C", 0.1667, 0.1667, 0.1288], ["C", 0.3333, 0.5, 0.1288], ["C", 0.5, 0.8333, 0.1288], ["C", 0.5, 0.3333, 0.1288], ["C", 0.6667, 0.6667, 0.1288], ["C", 0.8333, 0.0, 0.1288], ["C", 0.6667, 0.1667, 0.1288], ["C", 0.8333, 0.5, 0.1288], ["C", 0.0, 0.8333, 0.1288], ["C", 0.0, 0.3333, 0.1288], ["Si", 0.1667, 0.6667, 0.1716], ["Si", 0.3333, 0.0, 0.1716], ["Si", 0.1667, 0.1667, 0.1716], ["Si", 0.3333, 0.5, 0.1716], ["Si", 0.5, 0.8333, 0.1716], ["Si", 0.5, 0.3333, 0.1716], ["Si", 0.6667, 0.6667, 0.1716], ["Si", 0.8333, 0.0, 0.1716], ["Si", 0.6667, 0.1667, 0.1716], ["Si", 0.8333, 0.5, 0.1716], ["Si", 0.0, 0.8333, 0.1716], ["Si", 0.0, 0.3333, 0.1716], ["C", 1.0, 0.5, 0.1858], ["C", 0.1667, 0.8333, 0.1858], ["C", 0.0, 0.0, 0.1858], ["C", 0.1667, 0.3333, 0.1858], ["C", 0.3333, 0.6667, 0.1858], ["C", 0.3333, 0.1667, 0.1858], ["C", 0.5, 0.5, 0.1858], ["C", 0.6667, 0.8333, 0.1858], ["C", 0.5, 1.0, 0.1858], ["C", 0.6667, 0.3333, 0.1858], ["C", 0.8333, 0.6667, 0.1858], ["C", 0.8333, 0.1667, 0.1858], ["Si", 1.0, 0.5, 0.2288], ["Si", 0.1667, 0.8333, 0.2288], ["Si", 0.0, 0.0, 0.2288], ["Si", 0.1667, 0.3333, 0.2288], ["Si", 0.3333, 0.6667, 0.2288], ["Si", 0.3333, 0.1667, 0.2288], ["Si", 0.5, 0.5, 0.2288], ["Si", 0.6667, 0.8333, 0.2288], ["Si", 0.5, 1.0, 0.2288], ["Si", 0.6667, 0.3333, 0.2288], ["Si", 0.8333, 0.6667, 0.2288], ["Si", 0.8333, 0.1667, 0.2288], ["C", 0.1667, 0.6667, 0.2432], ["C", 0.3333, 0.0, 0.2432], ["C", 0.1667, 0.1667, 0.2432], ["C", 0.3333, 0.5, 0.2432], ["C", 0.5, 0.8333, 0.2432], ["C", 0.5, 0.3333, 0.2432], ["C", 0.6667, 0.6667, 0.2432], ["C", 0.8333, 0.0, 0.2432], ["C", 0.6667, 0.1667, 0.2432], ["C", 0.8333, 0.5, 0.2432], ["C", 0.0, 0.8333, 0.2432], ["C", 0.0, 0.3333, 0.2432], ["H", 0.1667, 0.6667, 0.2675], ["H", 0.3333, 0.0, 0.2675], ["H", 0.1667, 0.1667, 0.2675], ["H", 0.3333, 0.5, 0.2675], ["H", 0.5, 0.8333, 0.2675], ["H", 0.5, 0.3333, 0.2675], ["H", 0.6667, 0.6667, 0.2675], ["H", 0.8333, 0.0, 0.2675], ["H", 0.6667, 0.1667, 0.2675], ["H", 0.8333, 0.5, 0.2675], ["H", 0.0, 0.8333, 0.2675], ["H", 0.0, 0.3333, 0.2675], ["Y", 0.5888, 0.3937, 0.9339], ["O", 0.2104, 0.6599, 0.8498], ["O", 0.3648, 0.8143, 0.7796], ["Y", 0.983, 0.6412, 0.9314], ["O", 0.1082, 0.7867, 0.7857], ["Y", 0.0098, 0.1833, 0.8709], ["Ta", 0.8248, 0.3636, 0.8764], ["O", 0.3755, 0.799, 0.7216], ["O", 0.8148, 0.1481, 0.9615], ["O", 0.5831, 0.0144, 0.8398], ["N", 0.2395, 0.3987, 0.8594], ["O", 0.3341, 0.1527, 0.66], ["O", 0.4928, 0.515, 0.6598], ["Y", 0.4593, 0.6661, 0.6925], ["O", 0.2963, 0.9539, 0.8348], ["N", 0.8159, 0.3121, 0.7767], ["Y", 0.3135, 0.0297, 0.7881], ["N", 0.8539, 0.8215, 0.7766], ["Ta", 0.3294, 0.8494, 0.9362], ["O", 0.1526, 0.8236, 0.6611], ["Ta", 0.5011, 0.6788, 0.9382], ["O", 0.7674, 0.0281, 0.7933], ["O", 0.9521, 0.2708, 0.7133], ["O", 0.835, 0.6612, 0.6617], ["O", 0.0048, 0.5042, 0.9631], ["Ta", 0.205, 0.7552, 0.7499], ["O", 0.6377, 0.287, 0.8376], ["O", 0.3506, 0.5427, 0.9073], ["O", 0.576, 0.7535, 0.8074], ["O", 0.0097, 0.001, 0.963], ["Y", 0.4678, 0.34, 0.689], ["Y", 0.8299, 0.8454, 0.6871], ["O", 0.5068, 0.5196, 0.9623], ["O", 0.8221, 0.6495, 0.9614], ["O", 0.1482, 0.0886, 0.7744], ["O", 0.867, 0.2403, 0.8426], ["N", 0.6772, 0.1793, 0.8996], ["O", 0.2267, 0.246, 0.7097], ["Ta", 0.1906, 0.5319, 0.8823], ["Ta", 0.0209, 0.9207, 0.749], ["O", 0.3488, 0.9764, 0.9058], ["Ta", 0.4268, 0.4493, 0.8759], ["O", 0.6475, 0.819, 0.66], ["Ta", 0.1691, 0.1638, 0.9445], ["Y", 0.4654, 0.1064, 0.8691], ["O", 0.8977, 0.9742, 0.8455], ["O", 0.2026, 0.6816, 0.9108], ["O", 0.4949, 0.1791, 0.7152], ["Y", 0.4111, 0.8074, 0.8263], ["O", 0.1375, 0.4016, 0.7666], ["Ta", 0.7157, 0.4951, 0.8254], ["Ta", 0.7789, 0.8601, 0.8114], ["N", 0.3591, 0.6844, 0.9618], ["Y", 0.5815, 0.9114, 0.7534], ["N", 0.011, 0.0273, 0.6617], ["Ta", 0.7257, 0.1661, 0.8118], ["Ta", 0.6221, 0.2606, 0.7518], ["Y", 0.7118, 0.2044, 0.6864], ["O", 0.8601, 0.168, 0.6596], ["Ta", 0.9769, 0.3859, 0.7478], ["O", 0.6513, 0.7898, 0.7243], ["O", 0.5355, 0.4833, 0.8405], ["O", 0.535, 0.8513, 0.914], ["O", 0.6659, 0.8267, 0.9622], ["N", 0.0542, 0.5791, 0.7292], ["O", 0.7951, 0.7067, 0.8366], ["O", 0.4697, 0.4924, 0.7273], ["N", 0.7485, 0.4257, 0.7195], ["N", 0.8888, 0.5179, 0.8432], ["Y", 0.812, 0.808, 0.8862], ["O", 0.6015, 0.6087, 0.9015], ["O", 0.5493, 0.0967, 0.7836], ["O", 0.6772, 0.3213, 0.9651], ["O", 0.6721, 0.1172, 0.7325], ["O", 0.9685, 0.4978, 0.6625], ["O", 0.4522, 0.2611, 0.769], ["O", 0.5216, 0.016, 0.6609], ["O", 0.6505, 0.3392, 0.6595], ["Y", 0.6948, 0.6197, 0.7467], ["N", 0.9085, 0.7359, 0.7206], ["O", 0.1659, 0.3379, 0.6587], ["O", 0.5123, 0.995, 0.961], ["O", 0.3243, 0.6739, 0.6592], ["N", 0.1783, 0.8345, 0.9604], ["O", 0.1613, 0.3222, 0.9624], ["O", 0.4454, 0.2971, 0.8906], ["O", 0.1499, 0.1588, 0.9032], ["O", 0.704, 0.4849, 0.7834], ["Ta", 0.0533, 0.1888, 0.6867], ["O", 0.9914, 0.7824, 0.8881], ["Y", 0.2861, 0.318, 0.7553], ["Y", 0.3296, 0.9646, 0.6892], ["Y", 0.0616, 0.7566, 0.8431], ["N", 0.3484, 0.1928, 0.959], ["O", 0.9654, 0.0221, 0.722], ["O", 0.8307, 0.019, 0.9049], ["Ta", 0.6953, 0.0514, 0.9267], ["Ta", 0.9091, 0.5789, 0.6972], ["N", 0.2079, 0.9226, 0.7351], ["O", 0.7855, 0.477, 0.9036], ["N", 0.0011, 0.3873, 0.893]]}, "structure_after_r2scan": {"lattice_angstrom": [[9.228, 5.328, 0.0], [-9.228, 5.328, 0.0], [0.0, 0.0, 44.01]], "sites_fractional": [["Si", 0.994, 0.499, 0.6246], ["Si", 0.1607, 0.8288, 0.6237], ["Si", 0.0012, 0.0033, 0.6225], ["Si", 0.1681, 0.3364, 0.621], ["Si", 0.3281, 0.6684, 0.6228], ["Si", 0.3309, 0.1619, 0.6225], ["Si", 0.4967, 0.5031, 0.6222], ["Si", 0.6607, 0.8303, 0.6225], ["Si", 0.5037, 0.0007, 0.6228], ["Si", 0.6619, 0.3349, 0.6222], ["Si", 0.8313, 0.6638, 0.6234], ["Si", 0.8391, 0.1657, 0.6219], ["C", 0.16, 0.6636, 0.6089], ["C", 0.3324, 0.9961, 0.6091], ["C", 0.1675, 0.168, 0.608], ["C", 0.3321, 0.5031, 0.608], ["C", 0.4978, 0.8332, 0.6081], ["C", 0.4954, 0.3334, 0.6085], ["C", 0.6663, 0.6663, 0.6087], ["C", 0.8308, 0.9968, 0.6083], ["C", 0.67, 0.1692, 0.6093], ["C", 0.8304, 0.4992, 0.6087], ["C", 0.997, 0.833, 0.6092], ["C", 0.0003, 0.336, 0.6087], ["Si", 0.165, 0.6657, 0.5659], ["Si", 0.333, 0.9987, 0.5659], ["Si", 0.167, 0.1667, 0.5653], ["Si", 0.3331, 0.5006, 0.5653], ["Si", 0.4995, 0.8333, 0.5655], ["Si", 0.4989, 0.3334, 0.5656], ["Si", 0.667, 0.6666, 0.5657], ["Si", 0.8326, 0.999, 0.5655], ["Si", 0.6675, 0.1671, 0.5658], ["Si", 0.8332, 0.5002, 0.5657], ["Si", 0.9992, 0.8331, 0.5659], ["Si", 0.0001, 0.3345, 0.5656], ["C", 0.1667, 0.5, 0.5513], ["C", 0.3333, 0.8333, 0.5513], ["C", 0.1667, 1.0, 0.5513], ["C", 0.3333, 0.3333, 0.5513], ["C", 0.5, 0.6667, 0.5513], ["C", 0.5, 0.1667, 0.5513], ["C", 0.6667, 0.5, 0.5513], ["C", 0.8333, 0.8333, 0.5513], ["C", 0.6667, 1.0, 0.5513], ["C", 0.8333, 0.3333, 0.5513], ["C", 0.0, 0.6667, 0.5513], ["C", 0.0, 0.1667, 0.5513], ["Si", 0.1667, 0.5, 0.5083], ["Si", 0.3333, 0.8333, 0.5083], ["Si", 0.1667, 1.0, 0.5083], ["Si", 0.3333, 0.3333, 0.5083], ["Si", 0.5, 0.6667, 0.5083], ["Si", 0.5, 0.1667, 0.5083], ["Si", 0.6667, 0.5, 0.5083], ["Si", 0.8333, 0.8333, 0.5083], ["Si", 0.6667, 1.0, 0.5083], ["Si", 0.8333, 0.3333, 0.5083], ["Si", 0.0, 0.6667, 0.5083], ["Si", 0.0, 0.1667, 0.5083], ["C", 0.1667, 0.6667, 0.4939], ["C", 0.3333, 0.0, 0.4939], ["C", 0.1667, 0.1667, 0.4939], ["C", 0.3333, 0.5, 0.4939], ["C", 0.5, 0.8333, 0.4939], ["C", 0.5, 0.3333, 0.4939], ["C", 0.6667, 0.6667, 0.4939], ["C", 0.8333, 0.0, 0.4939], ["C", 0.6667, 0.1667, 0.4939], ["C", 0.8333, 0.5, 0.4939], ["C", 0.0, 0.8333, 0.4939], ["C", 0.0, 0.3333, 0.4939], ["Si", 0.1667, 0.6667, 0.451], ["Si", 0.3333, 0.0, 0.451], ["Si", 0.1667, 0.1667, 0.451], ["Si", 0.3333, 0.5, 0.451], ["Si", 0.5, 0.8333, 0.451], ["Si", 0.5, 0.3333, 0.451], ["Si", 0.6667, 0.6667, 0.451], ["Si", 0.8333, 0.0, 0.451], ["Si", 0.6667, 0.1667, 0.451], ["Si", 0.8333, 0.5, 0.451], ["Si", 0.0, 0.8333, 0.451], ["Si", 0.0, 0.3333, 0.451], ["C", 1.0, 0.5, 0.4369], ["C", 0.1667, 0.8333, 0.4369], ["C", 0.0, 0.0, 0.4369], ["C", 0.1667, 0.3333, 0.4369], ["C", 0.3333, 0.6667, 0.4369], ["C", 0.3333, 0.1667, 0.4369], ["C", 0.5, 0.5, 0.4369], ["C", 0.6667, 0.8333, 0.4369], ["C", 0.5, 1.0, 0.4369], ["C", 0.6667, 0.3333, 0.4369], ["C", 0.8333, 0.6667, 0.4369], ["C", 0.8333, 0.1667, 0.4369], ["Si", 1.0, 0.5, 0.3938], ["Si", 0.1667, 0.8333, 0.3938], ["Si", 0.0, 0.0, 0.3938], ["Si", 0.1667, 0.3333, 0.3938], ["Si", 0.3333, 0.6667, 0.3938], ["Si", 0.3333, 0.1667, 0.3938], ["Si", 0.5, 0.5, 0.3938], ["Si", 0.6667, 0.8333, 0.3938], ["Si", 0.5, 1.0, 0.3938], ["Si", 0.6667, 0.3333, 0.3938], ["Si", 0.8333, 0.6667, 0.3938], ["Si", 0.8333, 0.1667, 0.3938], ["C", 0.1667, 0.6667, 0.3795], ["C", 0.3333, 0.0, 0.3795], ["C", 0.1667, 0.1667, 0.3795], ["C", 0.3333, 0.5, 0.3795], ["C", 0.5, 0.8333, 0.3795], ["C", 0.5, 0.3333, 0.3795], ["C", 0.6667, 0.6667, 0.3795], ["C", 0.8333, 0.0, 0.3795], ["C", 0.6667, 0.1667, 0.3795], ["C", 0.8333, 0.5, 0.3795], ["C", 0.0, 0.8333, 0.3795], ["C", 0.0, 0.3333, 0.3795], ["H", 0.1667, 0.6667, 0.3552], ["H", 0.3333, 0.0, 0.3552], ["H", 0.1667, 0.1667, 0.3552], ["H", 0.3333, 0.5, 0.3552], ["H", 0.5, 0.8333, 0.3552], ["H", 0.5, 0.3333, 0.3552], ["H", 0.6667, 0.6667, 0.3552], ["H", 0.8333, 0.0, 0.3552], ["H", 0.6667, 0.1667, 0.3552], ["H", 0.8333, 0.5, 0.3552], ["H", 0.0, 0.8333, 0.3552], ["H", 0.0, 0.3333, 0.3552], ["Si", 0.0006, 0.4998, 0.9994], ["Si", 0.1679, 0.8328, 0.9996], ["Si", 0.9999, 0.9958, 0.001], ["Si", 0.1647, 0.333, 0.0003], ["Si", 0.3336, 0.6683, 0.0008], ["Si", 0.3404, 0.1715, 0.9985], ["Si", 0.5011, 0.5026, 0.001], ["Si", 0.6686, 0.8329, 0.0004], ["Si", 0.504, 0.0011, 0.9997], ["Si", 0.6725, 0.3325, 0.0012], ["Si", 0.8315, 0.6619, 0.9988], ["Si", 0.8317, 0.1647, 0.9991], ["C", 0.1676, 0.6668, 0.0146], ["C", 0.3367, 0.0023, 0.0131], ["C", 0.1684, 0.1662, 0.0138], ["C", 0.3324, 0.4994, 0.0139], ["C", 0.5026, 0.8346, 0.0144], ["C", 0.5039, 0.3366, 0.0139], ["C", 0.6679, 0.6671, 0.0143], ["C", 0.8346, 0.9995, 0.0137], ["C", 0.6679, 0.1642, 0.0148], ["C", 0.8354, 0.5002, 0.0149], ["C", 0.9992, 0.83, 0.0138], ["C", 0.9984, 0.3311, 0.0136], ["Si", 0.1666, 0.6667, 0.0571], ["Si", 0.3341, 0.0006, 0.0566], ["Si", 0.1672, 0.1665, 0.057], ["Si", 0.3328, 0.4997, 0.0572], ["Si", 0.5004, 0.8338, 0.0572], ["Si", 0.5005, 0.3339, 0.057], ["Si", 0.6672, 0.6666, 0.0572], ["Si", 0.8333, 0.9999, 0.057], ["Si", 0.6669, 0.1658, 0.0573], ["Si", 0.8339, 0.5004, 0.0571], ["Si", 0.9996, 0.832, 0.0569], ["Si", 0.9991, 0.3326, 0.0568], ["C", 0.1667, 0.5, 0.0714], ["C", 0.3333, 0.8333, 0.0714], ["C", 0.1667, 1.0, 0.0714], ["C", 0.3333, 0.3333, 0.0714], ["C", 0.5, 0.6667, 0.0714], ["C", 0.5, 0.1667, 0.0714], ["C", 0.6667, 0.5, 0.0714], ["C", 0.8333, 0.8333, 0.0714], ["C", 0.6667, 1.0, 0.0714], ["C", 0.8333, 0.3333, 0.0714], ["C", 0.0, 0.6667, 0.0714], ["C", 0.0, 0.1667, 0.0714], ["Si", 0.1667, 0.5, 0.1144], ["Si", 0.3333, 0.8333, 0.1144], ["Si", 0.1667, 1.0, 0.1144], ["Si", 0.3333, 0.3333, 0.1144], ["Si", 0.5, 0.6667, 0.1144], ["Si", 0.5, 0.1667, 0.1144], ["Si", 0.6667, 0.5, 0.1144], ["Si", 0.8333, 0.8333, 0.1144], ["Si", 0.6667, 1.0, 0.1144], ["Si", 0.8333, 0.3333, 0.1144], ["Si", 0.0, 0.6667, 0.1144], ["Si", 0.0, 0.1667, 0.1144], ["C", 0.1667, 0.6667, 0.1288], ["C", 0.3333, 0.0, 0.1288], ["C", 0.1667, 0.1667, 0.1288], ["C", 0.3333, 0.5, 0.1288], ["C", 0.5, 0.8333, 0.1288], ["C", 0.5, 0.3333, 0.1288], ["C", 0.6667, 0.6667, 0.1288], ["C", 0.8333, 0.0, 0.1288], ["C", 0.6667, 0.1667, 0.1288], ["C", 0.8333, 0.5, 0.1288], ["C", 0.0, 0.8333, 0.1288], ["C", 0.0, 0.3333, 0.1288], ["Si", 0.1667, 0.6667, 0.1716], ["Si", 0.3333, 0.0, 0.1716], ["Si", 0.1667, 0.1667, 0.1716], ["Si", 0.3333, 0.5, 0.1716], ["Si", 0.5, 0.8333, 0.1716], ["Si", 0.5, 0.3333, 0.1716], ["Si", 0.6667, 0.6667, 0.1716], ["Si", 0.8333, 0.0, 0.1716], ["Si", 0.6667, 0.1667, 0.1716], ["Si", 0.8333, 0.5, 0.1716], ["Si", 0.0, 0.8333, 0.1716], ["Si", 0.0, 0.3333, 0.1716], ["C", 1.0, 0.5, 0.1858], ["C", 0.1667, 0.8333, 0.1858], ["C", 0.0, 0.0, 0.1858], ["C", 0.1667, 0.3333, 0.1858], ["C", 0.3333, 0.6667, 0.1858], ["C", 0.3333, 0.1667, 0.1858], ["C", 0.5, 0.5, 0.1858], ["C", 0.6667, 0.8333, 0.1858], ["C", 0.5, 1.0, 0.1858], ["C", 0.6667, 0.3333, 0.1858], ["C", 0.8333, 0.6667, 0.1858], ["C", 0.8333, 0.1667, 0.1858], ["Si", 1.0, 0.5, 0.2288], ["Si", 0.1667, 0.8333, 0.2288], ["Si", 0.0, 0.0, 0.2288], ["Si", 0.1667, 0.3333, 0.2288], ["Si", 0.3333, 0.6667, 0.2288], ["Si", 0.3333, 0.1667, 0.2288], ["Si", 0.5, 0.5, 0.2288], ["Si", 0.6667, 0.8333, 0.2288], ["Si", 0.5, 1.0, 0.2288], ["Si", 0.6667, 0.3333, 0.2288], ["Si", 0.8333, 0.6667, 0.2288], ["Si", 0.8333, 0.1667, 0.2288], ["C", 0.1667, 0.6667, 0.2432], ["C", 0.3333, 0.0, 0.2432], ["C", 0.1667, 0.1667, 0.2432], ["C", 0.3333, 0.5, 0.2432], ["C", 0.5, 0.8333, 0.2432], ["C", 0.5, 0.3333, 0.2432], ["C", 0.6667, 0.6667, 0.2432], ["C", 0.8333, 0.0, 0.2432], ["C", 0.6667, 0.1667, 0.2432], ["C", 0.8333, 0.5, 0.2432], ["C", 0.0, 0.8333, 0.2432], ["C", 0.0, 0.3333, 0.2432], ["H", 0.1667, 0.6667, 0.2675], ["H", 0.3333, 0.0, 0.2675], ["H", 0.1667, 0.1667, 0.2675], ["H", 0.3333, 0.5, 0.2675], ["H", 0.5, 0.8333, 0.2675], ["H", 0.5, 0.3333, 0.2675], ["H", 0.6667, 0.6667, 0.2675], ["H", 0.8333, 0.0, 0.2675], ["H", 0.6667, 0.1667, 0.2675], ["H", 0.8333, 0.5, 0.2675], ["H", 0.0, 0.8333, 0.2675], ["H", 0.0, 0.3333, 0.2675], ["Y", 0.5831, 0.3897, 0.9346], ["O", 0.2087, 0.6595, 0.8499], ["O", 0.3584, 0.8138, 0.7806], ["Y", 0.9801, 0.6381, 0.9319], ["O", 0.1032, 0.7914, 0.7836], ["Y", 0.0072, 0.1838, 0.8716], ["Ta", 0.8216, 0.3637, 0.8774], ["O", 0.3757, 0.7923, 0.7227], ["O", 0.8133, 0.1478, 0.9616], ["O", 0.5807, 0.0126, 0.8394], ["N", 0.2346, 0.3975, 0.8603], ["O", 0.3331, 0.1502, 0.6597], ["O", 0.4912, 0.5124, 0.6596], ["Y", 0.4609, 0.6652, 0.6919], ["O", 0.2944, 0.9517, 0.8347], ["N", 0.8117, 0.3085, 0.776], ["Y", 0.3144, 0.0271, 0.7881], ["N", 0.8568, 0.8272, 0.7767], ["Ta", 0.3282, 0.8505, 0.9363], ["O", 0.1503, 0.8219, 0.6606], ["Ta", 0.4992, 0.6785, 0.9386], ["O", 0.7752, 0.0359, 0.7942], ["O", 0.9483, 0.2649, 0.7135], ["O", 0.832, 0.658, 0.6618], ["O", 0.0033, 0.5033, 0.9633], ["Ta", 0.206, 0.7532, 0.7491], ["O", 0.6313, 0.2856, 0.8371], ["O", 0.349, 0.5453, 0.9072], ["O", 0.5785, 0.7628, 0.804], ["O", 0.0073, 0.9988, 0.9632], ["Y", 0.4655, 0.337, 0.6883], ["Y", 0.8302, 0.8423, 0.6873], ["O", 0.5055, 0.5206, 0.9624], ["O", 0.8225, 0.6502, 0.9617], ["O", 0.153, 0.0878, 0.7733], ["O", 0.8633, 0.2415, 0.8433], ["N", 0.6736, 0.1771, 0.8997], ["O", 0.2274, 0.2444, 0.7093], ["Ta", 0.1866, 0.5319, 0.8829], ["Ta", 0.0239, 0.9158, 0.7489], ["O", 0.3438, 0.9747, 0.9054], ["Ta", 0.4239, 0.4494, 0.8765], ["O", 0.6493, 0.8184, 0.6599], ["Ta", 0.1659, 0.162, 0.9451], ["Y", 0.4636, 0.105, 0.8693], ["O", 0.9035, 0.9773, 0.8454], ["O", 0.2007, 0.6819, 0.9111], ["O", 0.4954, 0.1741, 0.7133], ["Y", 0.4101, 0.8041, 0.8266], ["O", 0.1373, 0.3992, 0.7663], ["Ta", 0.7095, 0.4957, 0.827], ["Ta", 0.7822, 0.8641, 0.8113], ["N", 0.357, 0.6838, 0.9617], ["Y", 0.5804, 0.9024, 0.755], ["N", 0.0091, 0.0255, 0.6614], ["Ta", 0.7252, 0.1684, 0.8121], ["Ta", 0.6191, 0.2467, 0.75], ["Y", 0.7096, 0.1987, 0.6854], ["O", 0.8616, 0.1672, 0.6593], ["Ta", 0.9764, 0.3826, 0.7476], ["O", 0.6518, 0.787, 0.7242], ["O", 0.5256, 0.4835, 0.8401], ["O", 0.5314, 0.8521, 0.9142], ["O", 0.664, 0.8262, 0.9623], ["N", 0.0553, 0.5746, 0.7287], ["O", 0.785, 0.7078, 0.8375], ["O", 0.4718, 0.4902, 0.7267], ["N", 0.7523, 0.4188, 0.7197], ["N", 0.8832, 0.5195, 0.8451], ["Y", 0.8127, 0.809, 0.8863], ["O", 0.5995, 0.6109, 0.9008], ["O", 0.5493, 0.0903, 0.7829], ["O", 0.6763, 0.321, 0.965], ["O", 0.6661, 0.1036, 0.7313], ["O", 0.9678, 0.4942, 0.6625], ["O", 0.4582, 0.2602, 0.7676], ["O", 0.5219, 0.0123, 0.6603], ["O", 0.6492, 0.3357, 0.6594], ["Y", 0.6942, 0.6189, 0.7476], ["N", 0.907, 0.731, 0.7209], ["O", 0.1662, 0.3351, 0.6587], ["O", 0.5098, 0.995, 0.9611], ["O", 0.3254, 0.676, 0.6592], ["N", 0.1786, 0.8337, 0.9607], ["O", 0.1593, 0.3216, 0.9624], ["O", 0.4442, 0.2967, 0.8905], ["O", 0.1465, 0.1574, 0.9036], ["O", 0.713, 0.5016, 0.7857], ["Ta", 0.0521, 0.1857, 0.6864], ["O", 0.9907, 0.7819, 0.8881], ["Y", 0.2877, 0.3167, 0.7546], ["Y", 0.3291, 0.961, 0.6878], ["Y", 0.0613, 0.7566, 0.8437], ["N", 0.3461, 0.1925, 0.9591], ["O", 0.9691, 0.018, 0.7217], ["O", 0.8267, 0.0171, 0.9051], ["Ta", 0.693, 0.0505, 0.9273], ["Ta", 0.9081, 0.574, 0.6975], ["N", 0.2106, 0.9199, 0.7337], ["O", 0.7801, 0.475, 0.9047], ["N", 0.9973, 0.3881, 0.894]]}, "definitions": "The barrier for holes is the channel's valence edge less the insulator's, and that for electrons is the insulator's conduction edge less the channel's. By our own rule, the glass's valence edge passes over one filled level for every 20 anions, which in oxides usually puts it 0.2 to 0.7 eV under the highest, and with nitrogen can put it further. Its conduction edge passes over up to as many empty levels that are spread over fewer than ten atoms.", "run_times": ["r²SCAN and HSE06 on the channel's crystal (8 atoms): 8 s on 16 vCPUs (Intel Xeon).", "melt, quench and vibrations of the glass with PET-MAD, 6 runs (96 atoms): 1,763 to 1,909 s each on 4 vCPUs (AMD EPYC).", "r²SCAN relaxation of the glass in the DFT code, 6 runs (96 atoms): 224 to 986 s each on 16 vCPUs (Intel Xeon).", "levels of the glass in the DFT code, once with HSE06 and twice with dielectric-dependent PBE0, 6 runs (96 atoms): 315 to 488 s each on 16 vCPUs (Intel Xeon).", "melt and quench of the insulator on the channel with PET-MAD, 10 runs (269 atoms): 802 to 1,471 s each on 16 vCPUs (AMD EPYC, Intel Xeon).", "r²SCAN relaxation of the stack in the DFT code, 10 runs (365 atoms): 210 to 545 s each on 16 vCPUs (Intel Xeon)."]}